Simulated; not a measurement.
{"formula": "GeNb2O6", "space_group": "R3", "property": "second-order optical susceptibility", "method": {"name": "r²SCAN perturbation theory to third order, for the electrons at low frequency with the ions held", "program": "The DFT code, with our own scripts for the figures over directions", "known_error": "In our tests on 17 crystals with gaps over 1.5 eV in r²SCAN, a main entry was typically 15% from the one measured with infrared light and at worst 3 times it, in NaNO₂, and small entries were far rougher."}, "notes": ["The response has local fields but no excitons, and keeps r²SCAN's own gap, which is about 2.3 eV on its k-mesh, though a mesh can miss the band edges.", "d is half of χ⁽²⁾, in Voigt's notation with x along a and z along c. Symmetry, and Kleinman's at low frequency, gives the entries that aren't listed, and all change sign in the inverted crystal.", "A powder's d is Kurtz and Perry's root mean square over orientations, which ignores phase matching. The largest d is a size, without its sign.", "Miller's ratio is the powder's d over the cube of the mean linear susceptibility.", "The remaining notes are on the crystal's structure and ground state.", "The gap in r²SCAN is typically 20 to 30% too narrow, by our tests."], "caution": "The crystal's structure or ground state is in some doubt; see the notes after the results.", "structure": {"cell": {"a": 10.488, "c": 11.602}, "sites": [["Ge", "3a", 0, 0, 0], ["Ge", "3a", 0, 0, 0.2357], ["Ge", "3a", 0, 0, 0.5684], ["Nb", "9b", 0.0031, 0.657, 0.8131], ["Nb", "9b", 0.017, 0.3392, 0.1092], ["O", "9b", 0.0214, 0.5107, 0.428], ["O", "9b", 0.0514, 0.6772, 0.9641], ["O", "9b", 0.0508, 0.3797, 0.9576], ["O", "9b", 0.0836, 0.1675, 0.113], ["O", "9b", 0.1814, 0.3651, 0.4883], ["O", "9b", 0.194, 0.0979, 0.4863]], "relaxed_in": "r²SCAN", "starting_structure": "a guess, made by putting other elements into another crystal's structure, and relaxing or resizing it with learned potentials"}, "values": {"powder_d_pm_per_V": 3.89, "largest_d_with_pump_and_harmonic_polarised_alike_pm_per_V": 5.91, "light_polarised_for_that_d": "at θ = 69° from z and φ = 30° from x", "d_pm_per_V": {"d22": -4.16, "d31": 2.8, "d33": -2.16, "d11": 0.02}, "refractive_indices_for_light_polarised": {"across c": 2.294, "along c": 2.258}, "miller_ratio_pm_per_V": 0.052}, "ground_state": {"method": "r²SCAN", "program": "dft", "energy_above_hull_meV_per_atom": 72, "magnetic_order": "none"}, "notes_on_the_results": {"notes": ["The remaining notes are on the crystal's structure and ground state.", "Another structure of this formula, one built by analogy with a form of SnNb₂O₆, in space group Cc, lies 55 meV per atom below the crystal."]}, "run_times": {"this_property": ["r²SCAN DFPT Raman tensors and χ⁽²⁾ with their ground state (27 atoms, 4×4×4 k-mesh, further k-points of its own for the field's response): 2.2 min on 16 vCPUs (Intel Xeon)."]}}